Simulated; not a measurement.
{"formula": "RbB3O5", "space_group": "C2/c", "property": "orbital make-up of the electronic states", "method": {"name": "r²SCAN, with Löwdin's projections of the states", "program": "our DFT code", "known_error": "In our tests on 61 crystals, our DFT code and VASP agreed within 0.05 eV on a centre and 1 point on a share nine times in ten, but another choice of orbitals often changes a share by 10 to 60% of itself, and typically moves a centre by 0.1 eV, or by 0.3 for an early metal's d and 0.7 for a metal's p."}, "notes": ["Our DFT code projects the states on free atoms' orbitals, made orthogonal by Löwdin's method, and our own script averages over energy, so counts and shares are approximate.", "A shell's centre is the mean energy of the middle 80% of its filled states, over all its element's atoms, and its marks are the means around their 10% and 90% points. Its count includes its share of the bonds, so a formally empty shell has one too.", "What a shell has below the lowest energy that is counted, as in the 2s bands of N, O and F, is left out, so its count can be short.", "Energies are from the valence-band top, and states are counted down to −12 eV, or −17 for Rb 4p. A shell may have gaps between its marks, so its centre is a mean and needn't be a level. Weight in a distant band can pull a mark far out, and the centre too.", "The shares of the highest filled and the lowest empty state are means over any states that are degenerate with them. Those within 0.3 eV can differ, since a flatter band nearby can outweigh that state.", "These states are calculated without spin–orbit coupling, which would split Rb 4p.", "The remaining notes are on the crystal's structure and ground state.", "A real form can lie above another if it is made at high pressure or temperature. DFT can also misrank two forms, as r²SCAN puts rutile above anatase, and hcp Co above bcc.", "The gap in r²SCAN is typically 20 to 30% too narrow, by our tests."], "caution": "Some of these results are doubtful; see the notes after them.", "values": {"filled_shells": {"Rb 4p": {"electrons_per_atom": 6.0, "centre_eV": -8.75, "lower_mark_eV": -9.2, "upper_mark_eV": -8.0}, "B 2p": {"electrons_per_atom": 1.1, "centre_eV": -5.35, "lower_mark_eV": -8.1, "upper_mark_eV": -2.5}, "O 2p": {"electrons_per_atom": 4.9, "centre_eV": -3.22, "lower_mark_eV": -7.7, "upper_mark_eV": -0.7}}, "shares_within_0.3_eV_of_the_valence_band_top_percent": {"O 2p": 97, "B 2p": 1, "the rest": 2}, "shares_within_0.3_eV_of_the_conduction_band_bottom_percent": {"O 2p": 3, "B 2p": 2, "the rest": 95}, "shares_of_the_highest_filled_state_percent": {"O 2p": 98, "B 2p": 1, "the rest": 2}, "shares_of_the_lowest_empty_state_percent": {"O 2p": 1, "B 2p": 1, "the rest": 98}}, "structure": {"cell": {"a": 9.852, "b": 8.873, "c": 9.193, "beta": 103.88}, "sites": [["Rb", "8f", 0.078, 0.1549, 0.4464], ["B", "8f", 0.0738, 0.4616, 0.9325], ["B", "8f", 0.1801, 0.2512, 0.8204], ["B", "8f", 0.2026, 0.492, 0.2358], ["O", "8f", 0.0819, 0.4916, 0.0971], ["O", "8f", 0.0911, 0.3036, 0.9041], ["O", "8f", 0.1546, 0.4418, 0.3644], ["O", "8f", 0.1865, 0.099, 0.799], ["O", "8f", 0.2454, 0.1489, 0.2431]], "relaxed_in": "r²SCAN", "starting_structure": "a calculated one from the Materials Project"}, "ground_state": {"method": "r²SCAN", "program": "our DFT code", "energy_above_hull_meV_per_atom": 11, "magnetic_order": "none"}, "notes_on_the_results": {"notes": ["The highest energy at which Rb 4p holds most of the states is −8.32 eV, with no empty range between that and the next filled states.", "The rest of the states lies in shells that aren't named, such as most elements' outer s, or in no orbital, as between the atoms. At the conduction-band bottom it is so large that the named shells are a poor description. Most metals' empty p shells aren't projected on, so their neighbours' counts and shares take in part of that weight.", "The remaining notes are on the crystal's structure and ground state.", "The crystal lies 11 meV per atom above another structure of this formula, one from the Materials Project in space group P2_12_12_1."]}, "run_times": {"this_property": ["Our DFT code, r²SCAN single point with density of states (36 atoms, 48 k-points, 567-point k-mesh for the density of states): 65 s on 16 vCPUs (AMD EPYC)."]}}